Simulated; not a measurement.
{"formula": "GdCuZn2", "space_group": "Cmcm", "property": "relaxed structure and formation energy", "method": {"name": "r²SCAN", "program": "dft", "known_error": "On alloys and other crystals with few anions or none in our tests, it missed measured formation enthalpies by 0.05 eV per atom and volumes by 1.5% on average. Its competing phases and elements may have used any of our builds. Put on one zero, their energies agreed within 0.13 meV per atom in nine of ten, but about one magnetic run in fifty ended in another state."}, "notes": ["A learned potential took the relaxation's first steps, and DFT finished it. No distortion of lower symmetry was looked for, except any that an order of spins or orbitals brings, so the crystal may be unstable against one.", "The hull is built from a list of measured and predicted phases of these elements, in the same method. Most of those were relaxed by a learned potential and then loosely by DFT, which in a few left the potential's cell as it was.", "In our tests the cohesive energies of 22 transition metals missed by 0.4 eV per atom on average, and a compound carries its elements' errors in proportion.", "The states at the Fermi level are averaged over about 0.1 eV.", "The formation energy is relative to ferromagnetic hcp Gd, fcc Cu and hcp Zn.", "Our list of phases has no other structure of this formula, so none was compared.", "r²SCAN can choose the wrong magnetic order in a metal."], "structure": {"cell": {"a": 4.235, "b": 9.615, "c": 6.869}, "sites": [["Gd", "4c", 0, 0.0734, 0.25], ["Cu", "4c", 0, 0.7835, 0.25], ["Zn", "8f", 0, 0.3612, 0.0598]], "relaxed_in": "r²SCAN", "before_relaxation": {"source": "a calculated one from the Alexandria database", "space_group": "Cmcm", "cell": {"a": 4.258, "b": 9.654, "c": 7.038}, "sites": [["Gd", "4c", 0, 0.0733, 0.25], ["Cu", "4c", 0, 0.7821, 0.25], ["Zn", "8f", 0, 0.3616, 0.0588]]}}, "values": {"formation_energy_eV_per_atom": -0.322, "energy_above_hull_meV_per_atom": 15, "cohesive_energy_eV_per_atom": 3.04, "band_gap_eV": 0.0, "states_at_fermi_level_per_eV_per_atom": 0.49, "unenhanced_sommerfeld_coefficient_mJ_per_K2_per_mol_of_atoms": 1.16, "density_g_per_cm3": 8.35, "volume_Å3_per_atom": 17.48, "magnetic_order": "ferromagnetic", "kind_of_order_is_decided_in_this_method": true, "net_moment_μB_per_formula_unit": 7.57, "dimensions_of_bonding": 3, "is_polar": false, "nearest_neighbours_Å": {"Cu–Zn": 2.54, "Gd–Cu": 2.79}, "neighbours": {"Gd": "3 Cu (1 at 2.79 and 2 at 2.93 Å), 10 Zn (2 at 3.06, 4 at 3.07 and 4 at 3.22 Å) and 2 Gd at 3.71 Å [2 more Cu at 3.70 Å]", "Cu": "6 Zn (2 at 2.54 and 4 at 2.60 Å) and 3 Gd (1 at 2.79 and 2 at 2.93 Å)", "Zn": "3 Cu (1 at 2.54 and 2 at 2.60 Å), 4 Zn (1 at 2.61, 1 at 2.79 and 2 at 3.12 Å) and 5 Gd (1 at 3.06, 2 at 3.07 and 2 at 3.22 Å)"}, "lowest_mixture_of_other_formulas": [{"formula": "GdZn2", "space_group": "Imma", "share_of_atoms": 0.5, "formation_energy_eV_per_atom": -0.405, "structure_is_from": "the Materials Project"}, {"formula": "Gd2Cu7Zn3", "space_group": "P2/m", "share_of_atoms": 0.333, "formation_energy_eV_per_atom": -0.245, "structure_is_by_analogy": true}, {"formula": "GdCu2Zn3", "space_group": "P6/mmm", "share_of_atoms": 0.167, "formation_energy_eV_per_atom": -0.319, "structure_is_by_analogy": true}], "energy_above_that_mixture_meV_per_atom": 15}, "notes_on_the_results": {"notes": ["The relaxed crystal is itself among the listed phases, one from Alexandria."]}, "run_times": {"relaxation_and_ground_state": ["The learned potential PET-OMat, first guess at the structure, which DFT may not use (8 atoms): 9 s on 4 vCPUs (AMD EPYC).", "r²SCAN single point, 17 runs (spin-polarised): from 9 s (8 atoms, 72 k-points) to 2.7 min (32 atoms, 60 k-points, light settings) on 4 vCPUs, summing to 15 min.", "r²SCAN single point, 2 runs (spin-polarised, light settings): 19 s (16 atoms, 120 k-points) and 42 s (32 atoms, 96 k-points) on 16 vCPUs (AMD EPYC).", "r²SCAN relaxation (8 atoms, 288 k-points, spin-polarised, 5 steps): 65 s on 4 vCPUs (Intel Xeon Platinum 8488C).", "r²SCAN relaxation (16 atoms, 160 k-points, spin-polarised, 4 steps): 19 s on 16 vCPUs (AMD EPYC).", "r²SCAN single point with band energies (8 atoms, 600 k-points, bands at 286 k-points, spin-polarised): 18 s on 16 vCPUs (AMD EPYC).", "Together these used 91 vCPU-minutes."]}}